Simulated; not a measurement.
{"formula": "YGa3(BO3)4", "space_group": "R32", "property": "phonon spectrum", "method": {"name": "harmonic phonons by finite displacements in r²SCAN", "program": "The DFT code for the forces and phonopy 4.13 for the interpolation, with our own scripts for the force constants and sums", "known_error": "In our tests of r²SCAN on insulators without moments, the highest optical frequency at Γ, without any longitudinal shift, was typically 1.3% from the measured one (91 crystals) and the entropy at 298 K 1.2% (62), with nine in ten within about 6 and 4%, but one soft polar mode was 30% too low."}, "notes": ["The force constants are from frozen waves at 4 distinct wavevectors, on a superlattice that is at least 11 Å across.", "The LO–TO splitting is from Born charges and ε∞ found by perturbation theory with r²SCAN.", "The optical frequencies at Γ are without the shift of the longitudinal modes.", "The sums over the modes are given whether or not the crystal survives to each temperature, and leave out anharmonicity and thermal expansion.", "An instability between the calculated wavevectors could be missed, as could a weak one to a uniform strain.", "The Debye temperature is that of a Debye spectrum with the same mean frequency, and can lie far from the usual one, which rests on the sound waves.", "The dispersion's lines are in the reciprocal axes of the conventional cell, and run from Γ up to the wave that doubles the primitive cell. A point with * is interpolated, which is least sure for the lowest branches, and can make a real mode imaginary. At ζ = 0 the longitudinal modes have their shift for that direction.", "Wavevectors q are in the reciprocal axes of the conventional cell. After ≡ comes the shortest equivalent one.", "The remaining notes are on the crystal's structure and ground state.", "The gap in r²SCAN is typically 20 to 30% too narrow, by our tests."], "structure": {"cell": {"a": 9.45, "c": 7.433}, "sites": [["Y", "3a", 0, 0, 0], ["Ga", "9d", 0.5511, 0, 0], ["B", "3b", 0, 0, 0.5], ["B", "9e", 0.4465, 0, 0.5], ["O", "9e", 0.5919, 0, 0.5], ["O", "9e", 0.8543, 0, 0.5], ["O", "18f", 0.0272, 0.2123, 0.1832]], "relaxed_in": "r²SCAN", "starting_structure": "a calculated one from the Materials Project"}, "values": {"has_imaginary_modes": false, "highest_frequency_cm-1": 1442, "optical_frequencies_at_gamma_cm-1": [44, 104, 104, 161, 168, 168, 186, 211, 211, 211, 216, 236, 236, 261, 271, 271, 279, 279, 305, 312, 336, 336, 375, 375, 405, 406, 406, 419, 419, 438, 469, 469, 494, 596, 596, 647, 651, 654, 654, 685, 688, 688, 743, 743, 755, 968, 980, 980, 1005, 1247, 1247, 1277, 1277, 1288, 1303, 1325, 1325], "highest_longitudinal_frequency_at_gamma_cm-1": 1442, "frequencies_at_zone_boundary_cm-1": {"q = (0, 1/2, 1) ≡ (1/2, 1/2, 0)": [54, 74, 120, 138, 152, 157, 178, 192, 202, 204, 224, 227, 242, 245, 250, 256, 257, 268, 269, 295, 302, 304, 316, 334, 347, 351, 358, 379, 380, 400, 402, 417, 442, 444, 452, 492, 609, 610, 630, 650, 660, 678, 684, 686, 690, 737, 753, 764, 976, 986, 988, 1003, 1222, 1233, 1262, 1292, 1304, 1322, 1334, 1442], "q = (1/2, 0, 1/2)": [62, 93, 123, 124, 128, 156, 170, 172, 190, 203, 209, 221, 225, 231, 245, 247, 255, 267, 279, 282, 298, 304, 327, 331, 343, 354, 366, 393, 396, 408, 409, 424, 425, 455, 471, 497, 599, 615, 634, 646, 655, 668, 683, 690, 725, 728, 749, 768, 966, 984, 992, 1001, 1247, 1251, 1273, 1287, 1296, 1315, 1334, 1380], "q = (0, 0, 3/2) ≡ (0, 1, 1/2)": [120, 128, 128, 142, 142, 161, 161, 184, 187, 204, 204, 238, 238, 243, 254, 254, 273, 273, 298, 305, 311, 311, 312, 331, 343, 343, 363, 367, 367, 382, 389, 416, 416, 481, 481, 486, 609, 609, 611, 660, 660, 672, 687, 687, 714, 714, 753, 761, 969, 991, 991, 1009, 1222, 1222, 1225, 1279, 1279, 1371, 1395, 1395]}, "dispersion_cm-1": {"(ζ, 0, 0)": {"ζ = 0": [0, 0, 0, 44, 104, 114, 161, 168, 168, 186, 211, 211, 213, 216, 236, 237, 261, 271, 271, 279, 305, 307, 312, 336, 361, 375, 376, 405, 406, 419, 419, 438, 468, 469, 481, 494, 596, 597, 647, 651, 654, 654, 685, 688, 693, 743, 746, 755, 968, 980, 980, 1005, 1247, 1274, 1277, 1288, 1298, 1303, 1325, 1442], "ζ = 3/4*": [50, 106, 117, 135, 142, 153, 176, 186, 193, 211, 216, 232, 236, 241, 246, 256, 260, 267, 283, 287, 302, 308, 318, 329, 346, 349, 365, 372, 382, 386, 418, 421, 430, 441, 466, 504, 597, 612, 621, 654, 667, 675, 685, 690, 690, 738, 747, 771, 970, 986, 991, 1004, 1224, 1236, 1249, 1286, 1294, 1330, 1356, 1434], "ζ = 3/2": [54, 74, 120, 138, 152, 157, 178, 192, 202, 204, 224, 227, 242, 245, 250, 256, 257, 268, 269, 295, 302, 304, 316, 334, 347, 351, 358, 379, 380, 400, 402, 417, 442, 444, 452, 492, 609, 610, 630, 650, 660, 678, 684, 686, 690, 737, 753, 764, 976, 986, 988, 1003, 1222, 1233, 1262, 1292, 1304, 1322, 1334, 1442]}, "(ζ, ζ, 0)": {"ζ = 0": [0, 0, 0, 44, 104, 114, 161, 168, 168, 186, 211, 211, 213, 216, 236, 237, 261, 271, 271, 279, 305, 307, 312, 336, 361, 375, 376, 405, 406, 419, 419, 438, 468, 469, 481, 494, 596, 597, 647, 651, 654, 654, 685, 688, 693, 743, 746, 755, 968, 980, 980, 1005, 1247, 1274, 1277, 1288, 1298, 1303, 1325, 1442], "ζ = 1/3*": [46, 74, 99, 129, 140, 150, 184, 184, 200, 202, 210, 222, 223, 243, 243, 252, 255, 273, 283, 293, 296, 308, 313, 329, 352, 353, 371, 373, 389, 403, 413, 434, 439, 443, 458, 494, 606, 613, 632, 650, 657, 670, 686, 688, 689, 738, 751, 762, 970, 985, 993, 1001, 1233, 1237, 1265, 1292, 1303, 1317, 1332, 1441], "ζ = 1/2": [54, 74, 120, 138, 152, 157, 178, 192, 202, 204, 224, 227, 242, 245, 250, 256, 257, 268, 269, 295, 302, 304, 316, 334, 347, 351, 358, 379, 380, 400, 402, 417, 442, 444, 452, 492, 609, 610, 630, 650, 660, 678, 684, 686, 690, 737, 753, 764, 976, 986, 988, 1003, 1222, 1233, 1262, 1292, 1304, 1322, 1334, 1442]}, "(0, 0, ζ)": {"ζ = 0": [0, 0, 0, 67, 104, 104, 168, 168, 168, 186, 211, 211, 212, 225, 236, 236, 271, 271, 279, 279, 281, 312, 336, 336, 356, 375, 375, 406, 406, 419, 419, 428, 444, 469, 469, 494, 596, 596, 647, 651, 654, 654, 688, 688, 736, 743, 743, 803, 968, 980, 980, 1005, 1247, 1247, 1277, 1277, 1288, 1304, 1325, 1325], "ζ = 3/4*": [71, 111, 114, 131, 138, 171, 180, 189, 190, 198, 207, 216, 226, 235, 247, 252, 256, 262, 278, 283, 295, 311, 321, 325, 345, 357, 360, 375, 381, 391, 421, 425, 435, 448, 465, 507, 586, 613, 620, 657, 662, 671, 689, 689, 706, 741, 744, 787, 970, 985, 987, 1005, 1225, 1240, 1255, 1291, 1295, 1312, 1350, 1411], "ζ = 3/2": [120, 128, 128, 142, 142, 161, 161, 184, 187, 204, 204, 238, 238, 243, 254, 254, 273, 273, 298, 305, 311, 311, 312, 331, 343, 343, 363, 367, 367, 382, 389, 416, 416, 481, 481, 486, 609, 609, 611, 660, 660, 672, 687, 687, 714, 714, 753, 761, 969, 991, 991, 1009, 1222, 1222, 1225, 1279, 1279, 1371, 1395, 1395]}}, "density_of_states": {"bin_width_cm-1": 100, "percent_of_modes": [3, 12, 19, 15, 11, 1, 13, 6, 0, 5, 2, 0, 8, 4, 1]}, "mean_frequency_cm-1": 543, "mean_frequency_by_element_cm-1": {"Y": 166, "Ga": 237, "B": 908, "O": 529}, "debye_temperature_of_the_mean_frequency_K": 1042, "widest_gap_cm-1": 209, "branch_groups": [{"branches": 36, "range_cm-1": [0, 507], "kinetic_energy_percent": {"O": 59, "Ga": 25}}, {"branches": 12, "range_cm-1": [586, 803], "kinetic_energy_percent": {"O": 71, "B": 28}}, {"branches": 3, "range_cm-1": [966, 993], "kinetic_energy_percent": {"O": 99}}, {"branches": 1, "range_cm-1": [1001, 1009], "kinetic_energy_percent": {"O": 98}}, {"branches": 8, "range_cm-1": [1218, 1442], "kinetic_energy_percent": {"B": 72, "O": 28}}], "zero_point_energy_meV_per_atom": 101.0, "vibrational_free_energy_meV_per_atom": {"50 K": 101, "100 K": 100, "200 K": 94, "298 K": 82, "600 K": 17, "1000 K": -121}, "vibrational_entropy_J_per_K_mol_atoms": {"50 K": 0.6, "100 K": 2.9, "200 K": 8.7, "298 K": 14.2, "600 K": 27.0, "1000 K": 38.4}, "isochoric_heat_capacity_J_per_K_mol_atoms": {"50 K": 1.6, "100 K": 5.4, "200 K": 11.7, "298 K": 15.5, "600 K": 21.0, "1000 K": 23.3}, "isochoric_specific_heat_at_298_K_J_per_g_K": 0.579, "mean_on_site_force_constant_N_per_m": {"Y": 197, "Ga": 286, "B": 629, "O": 359}, "rms_displacement_along_one_axis_at_298_K_Å": {"Y": 0.078, "Ga": 0.063, "B": 0.069, "O": 0.083}, "rms_displacement_along_one_axis_at_0_K_Å": {"Y": 0.038, "Ga": 0.036, "B": 0.05, "O": 0.055}, "rms_displacement_by_axis_at_298_K_Å": {"Y": {"c": 0.076, "perpendicular to c": 0.079}, "Ga": {"c": 0.066, "perpendicular to c": 0.061}, "B": {"c": 0.077, "perpendicular to c": 0.064}, "O": {"c": 0.095, "perpendicular to c": 0.077}}}, "measured": ["Measured: highest zone-centre phonon 1330 cm⁻¹ (powder, IR absorption in KBr)."], "ground_state": {"method": "r²SCAN", "program": "dft", "energy_above_hull_meV_per_atom": 5, "magnetic_order": "none"}, "notes_on_the_results": {"notes": ["The zone's boundary is listed only where a wave doubles the cell. The softest mode there has 71% of its kinetic energy on O and 22% on Ga. O moves furthest."]}, "run_times": {"this_property": ["r²SCAN single point, 27 runs (20 atoms, 4×4×4 k-mesh): 13 to 23 s each on 4 vCPUs (AMD EPYC), summing to 9.1 min.", "r²SCAN single point, 75 runs (40 atoms, 32 k-points): 9 to 18 s each on 16 vCPUs (AMD EPYC), summing to 16 min.", "r²SCAN DFPT permittivity and Born charges with their ground state (20 atoms, 54 k-points, further k-points of its own for the field's response): 26 s on 4 vCPUs (Intel Xeon 6975P-C).", "phonopy, phonon spectrum and thermal properties from given force constants (20 atoms): 4 s on 4 vCPUs (AMD EPYC).", "phonopy, phonon density of states from given force constants (20 atoms): 2 s on 4 vCPUs (AMD EPYC).", "phonopy, phonon dispersion from given force constants (20 atoms): 1 s on 4 vCPUs (AMD EPYC).", "Together these used 5.0 vCPU-hours."]}}